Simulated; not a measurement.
{"formula": "Ca2CeZrP4", "space_group": "P2/m", "property": "relaxed structure and formation energy", "method": {"name": "r²SCAN", "program": "dft", "known_error": "On compounds other than oxides and halides in our tests, it missed measured formation enthalpies by 0.06 eV per atom and volumes by 1.6% on average. Its competing phases and elements may have used any of our builds. Put on one zero, their energies agreed within 0.13 meV per atom in nine of ten, but about one magnetic run in fifty ended in another state."}, "notes": ["A learned potential took the relaxation's first steps, and DFT finished it. No distortion of lower symmetry was looked for, except any that an order of spins or orbitals brings, so the crystal may be unstable against one.", "The hull is built from a list of measured and predicted phases of these elements, in the same method. Most of those were relaxed by a learned potential and then loosely by DFT, which in a few left the potential's cell as it was.", "In our tests the cohesive energies of 22 transition metals missed by 0.4 eV per atom on average, and a compound carries its elements' errors in proportion.", "A label such as Ca1 counts that element's sites, in the structure's order.", "Through its 6 P, Ca1 shares edges with 6 Ca, 4 Ce and 2 Zr, and corners with 6 Zr. Through its 6 P, Ca2 shares edges with 6 Ca, 2 Ce and 4 Zr, and corners with 6 Ce. Through its 6 P, Ce shares edges with 6 Ca, 2 Ce and 4 Zr, and corners with 6 Ca. Through its 6 P, Zr shares edges with 6 Ca, 4 Ce and 2 Zr, and corners with 6 Ca.", "Our list of phases has no other structure of this formula, so none was compared.", "r²SCAN leaves the 4f electron of trivalent Ce at the Fermi level, which can make an insulator a metal. A partly filled 4f shell has several states in r²SCAN, and a calculation can end in one that is up to 0.1 eV per atom above the lowest."], "caution": "Some of these results are doubtful; see the notes after them.", "structure": {"cell": {"a": 6.936, "b": 4.002, "c": 7.01, "beta": 109.05}, "sites": [["Ca", "1a", 0, 0, 0], ["Ca", "1e", 0.5, 0.5, 0], ["Ce", "1f", 0, 0.5, 0.5], ["Zr", "1g", 0.5, 0, 0.5], ["P", "2m", 0.2555, 0, 0.7294], ["P", "2n", 0.268, 0.5, 0.2747]], "relaxed_in": "r²SCAN", "before_relaxation": {"source": "a calculated one from the Alexandria database", "space_group": "P2/m", "cell": {"a": 6.922, "b": 3.997, "c": 7.007, "beta": 109.05}, "sites": [["Ca", "1a", 0, 0, 0], ["Ca", "1e", 0.5, 0.5, 0], ["Ce", "1f", 0, 0.5, 0.5], ["Zr", "1g", 0.5, 0, 0.5], ["P", "2m", 0.2545, 0, 0.7292], ["P", "2n", 0.2669, 0.5, 0.2742]]}}, "values": {"formation_energy_eV_per_atom": -1.491, "energy_above_hull_meV_per_atom": 14, "cohesive_energy_eV_per_atom": 4.91, "band_gap_eV": 0.29, "gap_is_direct": true, "least_direct_gap_eV": 0.29, "density_g_per_cm3": 3.93, "volume_Å3_per_atom": 22.99, "magnetic_order": "none", "dimensions_of_bonding": 3, "is_polar": false, "nearest_neighbours_Å": {"Zr–P": 2.69, "Ce–P": 2.8, "Ca–P": 2.88}, "neighbours": {"Ca1": "6 P (4 at 2.97 and 2 at 2.99 Å) [CaP₆ octahedron, angles 85 to 95°]", "Ca2": "6 P (2 at 2.88 and 4 at 2.89 Å) [CaP₆ octahedron, angles 84 to 96°]", "Ce": "6 P (2 at 2.80 and 4 at 2.81 Å) [CeP₆ octahedron, angles 85 to 95°]", "Zr": "6 P (2 at 2.69 and 4 at 2.73 Å) [ZrP₆ octahedron, angles 86 to 94°]", "P1": "1 Zr at 2.69 Å, 2 Ce at 2.81 Å and 3 Ca (2 at 2.89 and 1 at 2.99 Å)", "P2": "2 Zr at 2.73 Å, 1 Ce at 2.80 Å and 3 Ca (1 at 2.88 and 2 at 2.97 Å)"}, "lowest_mixture_of_other_formulas": [{"formula": "CaZrP2", "space_group": "R-3m", "share_of_atoms": 0.5, "formation_energy_eV_per_atom": -1.482, "structure_is_from": "Alexandria"}, {"formula": "CaCe5P6", "space_group": "C2/m", "share_of_atoms": 0.3, "formation_energy_eV_per_atom": -1.693, "structure_is_from": "Alexandria"}, {"formula": "CaP", "space_group": "P-62m", "share_of_atoms": 0.2, "formation_energy_eV_per_atom": -1.283, "structure_is_from": "the Materials Project"}], "energy_above_that_mixture_meV_per_atom": 14}, "notes_on_the_results": {"notes": ["With a gap as narrow as this crystal's, r²SCAN can put the wrong valley lowest, as it does in Ge.", "The formation energy is relative to fcc Ca, fcc Ce, ω-Zr (lower in r²SCAN than its usual form) and black P (measured enthalpies usually start from red P or else from white P, which lies higher).", "No moments survive from a start with parallel spins.", "The band gap is direct, at Γ.", "In r²SCAN, a gap as narrow as this crystal's is often half the real one, or less.", "Its Ce comes out tetravalent, with no moment, which is doubtful in a compound without N, O, F or Cl: in our tests Ce was trivalent in all 30 such compounds that had a gap and a measured structure, though most of their formulas ask for that. So the real crystal, if it exists, may have moments on Ce, and then a narrower gap or none, whatever the method's usual error."]}, "run_times": {"relaxation_and_ground_state": ["The learned potential PET-MAD, first guess at the structure, which DFT may not use (8 atoms): 15 s on 4 vCPUs (AMD EPYC).", "r²SCAN single point, 5 runs (8 atoms): from 9 s (54 k-points, light settings) to 20 s (256 k-points) on 4 vCPUs (Intel Xeon), summing to 76 s.", "r²SCAN relaxation (8 atoms, 96 k-points, 4 steps): 9 s on 16 vCPUs (AMD EPYC).", "r²SCAN single point with band energies (8 atoms, 120 k-points, bands at 216 k-points): 9 s on 16 vCPUs (Intel Xeon).", "r²SCAN single point with band energies (8 atoms, 120 k-points, bands at 25 k-points): 12 s on 4 vCPUs (Intel Xeon).", "Together these used 12 vCPU-minutes."]}}